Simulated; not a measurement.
{"formula": "Sc6CO2N3", "space_group": "C2/m", "property": "Bader charges", "method": {"name": "r²SCAN, with Bader's analysis of the density", "program": "our DFT code", "known_error": "In our tests on over 100 crystals, our DFT code's and VASP's mean charges of an element differed by 0.01 e in the median, and by about 0.3 e at most, in perchlorates, where our DFT code's match a calculation with all the electrons."}, "notes": ["A Bader charge is not an oxidation state: in a salt it's usually smaller, and in an alloy it also counts how the atoms share the space.", "Our own script averages the atoms' charges, and gives any maximum of the density on a bond between two like atoms of a non-metal or metalloid to those atoms.", "Electrons between the atoms, as in an electride, count as an atom's unless the density has a maximum there."], "values": {"mean_charges_e": {"Sc": 1.82, "C": -2.17, "O": -1.5, "N": -1.92}, "mean_basin_volumes_Å3": {"Sc": 8.9, "C": 16.0, "O": 12.8, "N": 14.1}}, "structure": {"cell": {"a": 5.521, "b": 9.56, "c": 5.522, "beta": 109.49}, "sites": [["Sc", "4i", 0.243, 0, 0.746], ["Sc", "8j", 0.2493, 0.1638, 0.2568], ["C", "2a", 0, 0, 0], ["O", "4g", 0, 0.3337, 0], ["N", "2d", 0, 0.5, 0.5], ["N", "4h", 0, 0.1672, 0.5]], "relaxed_in": "r²SCAN", "starting_structure": "a calculated one from the Alexandria database"}, "ground_state": {"method": "r²SCAN", "program": "our DFT code", "energy_above_hull_meV_per_atom": 0, "magnetic_order": "none"}, "run_times": {"this_property": ["Our DFT code, r²SCAN single point with Bader charges (12 atoms, 9×9×9 k-mesh): 17 s on 16 vCPUs (AMD EPYC)."]}}